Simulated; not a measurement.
{"formula": "Co3Sn2S2", "space_group": "R-3m", "property": "surface energy and work function", "of": {"face": "(1 0 -1 1)", "termination": "half a plane of CoSn, with S at 0.96 Å beneath it as cut"}, "method": {"name": "r²SCAN on a slab", "program": "dft", "known_error": "In our r²SCAN tests on four faces of Fe and Ni, work functions were 0.25 to 1.0 eV too low, and Fe's mean surface energy matched measurement; other magnets' are untested."}, "notes": ["Those differ slightly, which adds to the error of any difference between the runs, and can by itself fail a check.", "The slab was started in the crystal's magnetic order, and no other was tried at the face.", "The surface stress is rough: in our test on one face of a metal, it went from 0.8 to 1.9 N/m with the mesh and the thickness.", "The moments are sizes, for each element's outermost atoms, however deep those lie. Each is within a sphere whose radius is about 0.4 of its atom's shortest bond, so a change in that bond at the face changes the value by that alone.", "The cut leaves half of one plane on each side, and a face that ends in a whole plane can have very different values.", "The cut breaks 12.1 Co–Sn (2.66 to 2.68 Å), 8.1 Co–Co (2.68 Å), 4.0 Co–S (2.14 Å) and 4.0 Sn–S (2.86 Å) bonds per nm², besides 8.1 Sn–S (3.17 Å) contacts, for the two new faces together.", "The slab is bare and stoichiometric. A learned potential (PET-OMat) chose its cut and starting positions, from which r²SCAN relaxed it. A reconstruction may have been missed, and no other thickness was tried.", "The values leave out spin–orbit coupling.", "The remaining notes are on the crystal's structure and ground state.", "r²SCAN can give a metal moments that are too large, or that the real one lacks, and can choose the wrong order.", "r²SCAN puts the magnetic metals Cr, Fe and Co too low in energy beside many of their compounds, so this crystal's energy above the hull may be too high."], "caution": "The crystal's structure or ground state is in some doubt; see the notes after the results.", "values": {"surface_energy_J_per_m2": 1.03, "work_function_eV": 4.61, "tensile_surface_stress_averaged_over_directions_N_per_m": 0.6, "outer_atoms_move_out_from_slab_middle_A": {"Sn": -0.09, "Co": -0.2}, "moment_within_spheres_of_topmost_atoms_μB": {"Co": 1.67}, "their_moment_within_spheres_in_the_crystal_μB": {"Co": 0.44}}, "structure": {"cell": {"a": 5.362, "c": 13.012}, "sites": [["Co", "9d", 0.5, 0, 0.5], ["Sn", "3a", 0, 0, 0], ["Sn", "3b", 0, 0, 0.5], ["S", "6c", 0, 0, 0.2805]], "relaxed_in": "r²SCAN", "starting_structure": "a measured one from the Crystallography Open Database", "slab": {"atoms": 42, "thickness_A": 13.1, "surface_cell": {"a": 5.36, "b": 9.21, "gamma": 90.0}}}, "ground_state": {"method": "r²SCAN", "program": "dft", "energy_above_hull_meV_per_atom": 20, "magnetic_order": "ferromagnetic", "kind_of_order_is_decided_in_this_method": false}, "notes_on_the_results": {"notes": ["Another cut of this face gives 1.15 J/m², as the mean of its two sides.", "The remaining notes are on the crystal's structure and ground state.", "The magnetic order is undecided, since the lowest states are too close to rank with confidence."]}, "run_times": {"this_property": ["The learned potential PET-OMat, first guess at the structure, which DFT may not use (7 atoms): 10 s on 4 vCPUs (AMD EPYC).", "The learned potential PET-OMat, screening and relaxations of candidate slabs, 3 runs (at most 96 atoms): from 51 s (1 face) to 3.1 min (12 faces) on 16 vCPUs (AMD EPYC), summing to 5.0 min.", "r²SCAN relaxation in a fixed cell, 3 runs (spin-polarised, cell with vacuum): from 26 s (21 atoms, 49 k-points, 4 steps) to 2.4 min (42 atoms, 28 k-points, 6 steps) on 16 vCPUs (AMD EPYC), summing to 4.5 min.", "r²SCAN single point, 7 runs (spin-polarised): from 26 s (21 atoms, 121 k-points, cell with vacuum) to 4.3 min (42 atoms, 66 k-points, cell with vacuum) on 16 vCPUs, summing to 13 min.", "r²SCAN single point (7 atoms, 1,815 k-points, spin-polarised): 94 s on 4 vCPUs (Intel Xeon Platinum 8488C).", "r²SCAN relaxation in a fixed cell, with its SCF unconverged (42 atoms, 28 k-points, spin-polarised, cell with vacuum): 16 min on 16 vCPUs (AMD EPYC).", "r²SCAN relaxation in a fixed cell (42 atoms, 28 k-points, spin-polarised, cell with vacuum, 5 steps): 5.5 min on one H100 GPU.", "r²SCAN relaxation in a fixed cell (21 atoms, 49 k-points, spin-polarised, cell with vacuum, 8 steps): 13 min on 16 vCPUs (AMD EPYC).", "r²SCAN single point, 2 runs (spin-polarised, cell with vacuum): 4.8 min (21 atoms, 121 k-points) and 45 min (42 atoms, 66 k-points) on 16 vCPUs.", "Together these used 27 vCPU-hours and 5.5 min of an H100.", "These runs were for 5 cuts of its faces together."]}}